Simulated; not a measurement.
{"formula": "CsNaNbBr6", "space_group": "P-31c", "property": "relaxed structure and formation energy", "method": {"name": "r²SCAN+rVV10", "program": "dft"}, "notes": ["A learned potential took the relaxation's first steps, and DFT finished it. No distortion of lower symmetry was looked for, except any that an order of spins or orbitals brings, so the crystal may be unstable against one.", "The hull is built from a list of measured and predicted phases of these elements, in the same method. Most of those were relaxed by a learned potential and then loosely by DFT, which in a few left the potential's cell as it was.", "In our tests the cohesive energies of 22 transition metals missed by 0.4 eV per atom on average, and a compound carries its elements' errors in proportion.", "The formation energy is relative to bcc Cs, bcc Na, bcc Nb and solid Br₂.", "Our list of phases has no other structure of this formula, so none was compared.", "Without a U, the gap in r²SCAN+rVV10 of a compound with moments on an open d shell can be several times too narrow.", "r²SCAN+rVV10 can choose the wrong magnetic order, or give one to a crystal that really has none."], "caution": "Some of these results are doubtful; see the notes after them.", "values": {"formation_energy_eV_per_atom": -1.401, "energy_above_hull_meV_per_atom": 89, "cohesive_energy_eV_per_atom": 3.35, "band_gap_eV": 0.38, "gap_is_direct": true, "least_direct_gap_eV": 0.38, "density_g_per_cm3": 3.47, "volume_Å3_per_atom": 38.73, "magnetic_order": "ferromagnetic", "kind_of_order_is_decided_in_this_method": false, "net_moment_μB_per_formula_unit": 1.0, "dimensions_of_bonding": 3, "is_polar": false, "nearest_neighbours_Å": {"Nb–Br": 2.58, "Na–Br": 2.9, "Cs–Br": 3.56}, "neighbours": {"Cs": "6 Br at 3.56 Å [CsBr₆ octahedron, angles 78 to 102°]", "Na": "6 Br at 2.90 Å [NaBr₆ octahedron, angles 77 to 95°]", "Nb": "6 Br at 2.58 Å [NbBr₆ octahedron]", "Br": "1 Nb at 2.58 Å, 1 Na at 2.90 Å and 1 Cs at 3.56 Å"}, "lowest_mixture_of_other_formulas": [{"formula": "Cs2NbBr6", "space_group": "Fm-3m", "share_of_atoms": 0.5, "formation_energy_eV_per_atom": -1.593, "structure_is_from": "Alexandria"}, {"formula": "NbBr4", "space_group": "C2/m", "share_of_atoms": 0.278, "formation_energy_eV_per_atom": -1.057, "structure_is_from": "the Materials Project"}, {"formula": "NaBr", "space_group": "Fm-3m", "share_of_atoms": 0.222, "formation_energy_eV_per_atom": -1.8, "structure_is_from": "the Materials Project"}], "energy_above_that_mixture_meV_per_atom": 89}, "structure": {"cell": {"a": 7.141, "c": 15.787}, "sites": [["Cs", "2b", 0, 0, 0], ["Na", "2c", "1/3", "2/3", 0.25], ["Nb", "2d", "2/3", "1/3", 0.25], ["Br", "12i", 0.0337, 0.3796, 0.6542]], "relaxed_in": "r²SCAN+rVV10", "before_relaxation": {"source": "a calculated one from the Alexandria database", "space_group": "P-31c", "cell": {"a": 7.432, "c": 15.696}, "sites": [["Cs", "2b", 0, 0, 0], ["Na", "2c", "1/3", "2/3", 0.25], ["Nb", "2d", "2/3", "1/3", 0.25], ["Br", "12i", 0.0395, 0.3914, 0.6534]]}}, "notes_on_the_results": {"notes": ["Through its 6 Br, Na shares edges with 3 Nb. Through its 6 Br, Nb shares edges with 3 Na. That count leaves out Cs.", "The magnetic order is undecided, since the lowest states are too close to rank with confidence.", "The gap depends on the order: in r²SCAN+rVV10 and on the same k-points, another state, with opposed spins and no net moment, has a gap that is 0.05 eV wider.", "A distortion to a lower symmetry strains the crystal by up to 0.4% and shifts atoms by up to 0.04 Å, which is averaged out in the structure that is given. Before that averaging, Nb has 6 Br (2 at 2.57, 2 at 2.59 and 2 at 2.60 Å).", "The band gap is direct, at M. Both edges of the gap belong to the majority spin."], "on_the_method": {"known_error": "On compounds with a large volume per atom in our tests, it missed measured formation enthalpies by 0.06 eV per atom and volumes by 1.7% on average. Its competing phases and elements may have used any of our builds. Put on one zero, their energies agreed within 0.13 meV per atom in nine of ten, but about one magnetic run in fifty ended in another state."}}, "run_times": {"relaxation_and_ground_state": ["The learned potential PET-MAD, first guess at the structure, which DFT may not use (18 atoms): 12 s on 4 vCPUs (Intel Xeon).", "r²SCAN+rVV10 single point, 4 runs (spin-polarised): from 13 s (36 atoms, 16 k-points, light settings) to 22 s (18 atoms, 32 k-points) on 16 vCPUs, summing to 75 s.", "r²SCAN+rVV10 relaxation, 2 runs (18 atoms, spin-polarised): 64 s (196 k-points, 2 steps) and 2.0 min (75 k-points, 8 steps) on 16 vCPUs (AMD EPYC).", "r²SCAN+rVV10 single point (18 atoms, 32 k-points, light settings): 8 s on 4 vCPUs (AMD EPYC).", "r²SCAN+rVV10 single point, 15 runs (spin-polarised): from 5 s (18 atoms, 16 k-points, light settings) to 53 s (36 atoms, 16 k-points, light settings) on 16 vCPUs, summing to 4.0 min.", "r²SCAN+rVV10 relaxation, 3 runs (spin-polarised): from 30 s (36 atoms, 36 k-points, 2 steps) to 91 s (36 atoms, 16 k-points, 8 steps) on 16 vCPUs, summing to 2.7 min.", "r²SCAN+rVV10 single point with band energies, 2 runs (18 atoms, 75 k-points, spin-polarised): 30 s (bands at 80 k-points) and 53 s (bands at 10 k-points) on 16 vCPUs.", "Together these used 3.3 vCPU-hours."]}}